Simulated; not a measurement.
{"formula": "Rb2CaVF6", "space_group": "Fm-3m", "property": "orbital make-up of the electronic states", "method": {"name": "r²SCAN+U (U = 1 eV on V), with Löwdin's projections of the states", "program": "our DFT code", "known_error": "In our tests on eleven compounds of Cr to Ni, VASP's U, which acts on other orbitals than our DFT code's, gave the d states 1 to 9 points more of the valence edge, in one made the lowest empty state another band's, and moved the d states' centre up by up to 0.4 eV and the anion's p down by up to 0.6 in the five where those were compared, while another choice of orbitals often changes a share by 10 to 60% of itself."}, "notes": ["Our DFT code projects the states on free atoms' orbitals, made orthogonal by Löwdin's method, and our own script averages over energy, so counts and shares are approximate.", "A shell's centre is the mean energy of the middle 80% of its filled states, over all its element's atoms, and its marks are the means around their 10% and 90% points. Its count includes its share of the bonds, so a formally empty shell has one too.", "What a shell has below the lowest energy that is counted, as in the 2s bands of N, O and F, is left out, so its count can be short.", "Energies are from the valence-band top, and states are counted down to −12 eV, or −17 for Rb 4p. A shell may have gaps between its marks, so its centre is a mean and needn't be a level. Weight in a distant band can pull a mark far out, and the centre too.", "The U lowers the filled states of the shell that it acts on and raises the empty ones, so these figures depend on its size.", "The shares of the highest filled and the lowest empty state are means over any states that are degenerate with them. Those within 0.3 eV can differ, since a flatter band nearby can outweigh that state.", "The empty d shell of Ca is projected on for the shares, and not for the counts.", "The d shell of Ca is wide enough to take in part of the neighbours' states, so its weight in the filled states can be too high.", "These states are calculated without spin–orbit coupling, which would split Rb 4p.", "The remaining notes are on the crystal's structure and ground state.", "In our tests on five chlorides and bromides, the gap in r²SCAN with a U was up to 1.5 eV too narrow. We have tested no fluoride, whose gap may be several eV too narrow.", "r²SCAN+U can choose the wrong magnetic order, or give one to a crystal that really has none."], "caution": "Some of these results are doubtful; see the notes after them.", "values": {"filled_shells": {"Rb 4p": {"electrons_per_atom": 6.0, "centre_eV": -11.9, "lower_mark_eV": -12.0, "upper_mark_eV": -11.8}, "V 3d": {"electrons_per_atom": 3.4, "centre_eV": -0.8, "lower_mark_eV": -6.5, "upper_mark_eV": 0.0}, "F 2p": {"electrons_per_atom": 5.8, "centre_eV": -6.03, "lower_mark_eV": -6.8, "upper_mark_eV": -5.4}}, "shares_within_0.3_eV_of_the_valence_band_top_percent": {"V 3d": 91, "F 2p": 8, "Ca 3d": 1, "the rest": 1}, "shares_within_0.3_eV_of_the_conduction_band_bottom_percent": {"F 2p": 1, "the rest": 99}, "shares_of_the_highest_filled_state_percent": {"V 3d": 91, "F 2p": 9}, "shares_of_the_lowest_empty_state_percent": {"the rest": 100}}, "structure": {"cell": {"a": 8.62}, "sites": [["Rb", "8c", 0.25, 0.25, 0.25], ["Ca", "4a", 0, 0, 0], ["V", "4b", 0.5, 0.5, 0.5], ["F", "24e", 0.2581, 0, 0]], "relaxed_in": "r²SCAN+U (U = 1 eV on V)", "starting_structure": "a calculated one from the Alexandria database"}, "ground_state": {"method": "r²SCAN+U", "program": "our DFT code", "energy_above_hull_meV_per_atom": 0, "magnetic_order": "antiferromagnetic", "kind_of_order_is_decided_in_this_method": false}, "notes_on_the_results": {"notes": ["The highest energy at which Rb 4p holds most of the states is −11.74 eV, and the next band begins 4.20 eV above that.", "The rest of the states lies in shells that aren't named, such as most elements' outer s, or in no orbital, as between the atoms. At the conduction-band bottom it is so large that the named shells are a poor description. Most metals' empty p shells aren't projected on, so their neighbours' counts and shares take in part of that weight.", "The remaining notes are on the crystal's structure and ground state.", "The magnetic order is undecided, since the lowest states are too close to rank with confidence.", "The gap depends on the order: in r²SCAN+U and on the same k-points, another state, with a net moment of 3.0 μB per formula unit, has a gap that is 0.09 eV narrower."]}, "run_times": {"this_property": ["Our DFT code, r²SCAN+U single point with density of states, 2 runs (20 atoms, 48 k-points, 567-point k-mesh for the density of states, spin-polarised): 42 to 48 s each on 16 vCPUs (Intel Xeon).", "Of these, the runs added for the analysis of the shells (methods run: r²SCAN+U) used 13 vCPU-minutes.", "Of these, the runs added for the analysis of the band edges (methods run: r²SCAN+U) used 11 vCPU-minutes.", "A calculation may also rest on runs that weren't added for it."]}}